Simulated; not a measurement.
{"formula": "La2AuIn", "space_group": "Fm-3m", "property": "relaxed structure and formation energy", "method": {"name": "r²SCAN", "program": "dft", "known_error": "On alloys and other crystals with few anions or none in our tests, it missed measured formation enthalpies by 0.05 eV per atom and volumes by 1.5% on average. Its competing phases and elements may have used any of our builds. Put on one zero, their energies agreed within 0.13 meV per atom in nine of ten, but about one magnetic run in fifty ended in another state."}, "notes": ["A learned potential took the relaxation's first steps, and DFT finished it. No distortion of lower symmetry was looked for, except any that an order of spins or orbitals brings, so the crystal may be unstable against one.", "The values with spin–orbit coupling rest on a further run, with no atom moved. All the others leave it out.", "The hull is built from a list of measured and predicted phases of these elements, in the same method. Most of those were relaxed by a learned potential and then loosely by DFT, which in a few left the potential's cell as it was.", "In our tests the cohesive energies of 22 transition metals missed by 0.4 eV per atom on average, and a compound carries its elements' errors in proportion.", "The states at the Fermi level are averaged over about 0.1 eV.", "The formation energy is relative to double hcp La, fcc Au and tetragonal In."], "values": {"formation_energy_eV_per_atom": -0.679, "energy_above_hull_meV_per_atom": 101, "cohesive_energy_eV_per_atom": 4.1, "band_gap_eV": 0.0, "states_at_fermi_level_per_eV_per_atom": 0.69, "unenhanced_sommerfeld_coefficient_mJ_per_K2_per_mol_of_atoms": 1.64, "density_g_per_cm3": 8.35, "volume_Å3_per_atom": 29.33, "magnetic_order": "none", "formation_energy_with_spin_orbit_eV_per_atom": -0.682, "band_gap_with_spin_orbit_eV": 0.0, "states_at_fermi_level_with_spin_orbit_per_eV_per_atom": 0.66, "dimensions_of_bonding": 3, "is_polar": false, "nearest_neighbours_Å": {"La–Au": 3.36, "La–In": 3.36}, "neighbours": {"La": "4 Au at 3.36 Å, 4 In at 3.36 Å and 6 La at 3.89 Å", "Au": "8 La at 3.36 Å [cube]", "In": "8 La at 3.36 Å [cube]"}, "shortest_distances_of_other_pairs_Å": {"Au–In": 3.89}, "lowest_mixture_of_other_formulas": [{"formula": "LaAu", "space_group": "Cmcm", "share_of_atoms": 0.5, "formation_energy_eV_per_atom": -0.9, "structure_is_from": "the Materials Project"}, {"formula": "LaIn", "space_group": "I4/mmm", "share_of_atoms": 0.5, "formation_energy_eV_per_atom": -0.66, "structure_is_from": "our own calculations"}], "energy_above_that_mixture_meV_per_atom": 101}, "structure": {"cell": {"a": 7.771}, "sites": [["La", "8c", 0.25, 0.25, 0.25], ["Au", "4a", 0, 0, 0], ["In", "4b", 0.5, 0.5, 0.5]], "relaxed_in": "r²SCAN", "before_relaxation": {"source": "a guess, made by putting other elements into a known structure and scaling its cell", "space_group": "Fm-3m", "cell": {"a": 7.776}, "sites": [["La", "8c", 0.25, 0.25, 0.25], ["Au", "4a", 0, 0, 0], ["In", "4b", 0.5, 0.5, 0.5]]}}, "notes_on_the_results": {"notes": ["Another structure of this formula, one from Alexandria in space group P4/mmm, lies 54 meV per atom below the crystal. That structure has a formation energy of −0.734 eV per atom and 28.9 Å³ per atom, and is listed with 4 atoms in its primitive cell. On its own mesh of k-points, that structure's gap is zero in r²SCAN.", "No lower state came from starting with parallel or opposed spins."]}, "run_times": {"relaxation_and_ground_state": ["The learned potential PET-MAD, first guess at the structure, which DFT may not use (4 atoms): 8 s on 4 vCPUs (Intel Xeon).", "r²SCAN single point, 11 runs: from 5 s (4 atoms, 432 k-points, light settings) to 25 s (8 atoms, 216 k-points, spin-polarised, light settings) on 4 vCPUs (Intel Xeon), summing to 2.1 min.", "r²SCAN relaxation, 2 runs (4 atoms): 8 s (7×7×7 k-mesh, 4 steps) and 12 s (12×12×12 k-mesh, 2 steps) on 4 vCPUs (Intel Xeon).", "r²SCAN single point with band energies (4 atoms, 7×7×7 k-mesh, bands at 72 k-points): 10 s on 4 vCPUs (Intel Xeon).", "r²SCAN single point with density of states (4 atoms, 11×11×11 k-mesh): 14 s on 4 vCPUs (Intel Xeon).", "r²SCAN+SOC single point with density of states (4 atoms, 11×11×11 k-mesh): 15 s on 16 vCPUs (Intel Xeon).", "Together these used 16 vCPU-minutes."]}}